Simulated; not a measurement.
{"formula": "CsErZnTe3", "space_group": "Cmcm", "property": "an insulator's optical gap, which is its quasiparticle gap less the exciton's binding", "method": {"name": "G₀W₀ with the Wannier–Mott model, starting from the crystal as relaxed in r²SCAN+rVV10", "program": "dft", "as_run": ["Optical gap by G₀W₀, with the Wannier–Mott model in place of the Bethe–Salpeter equation, in the DFT code, from r²SCAN's states on its structure from r²SCAN+rVV10. Spin–orbit coupling, phonons and the ions' screening are left out."], "by_quantity": ["optical gap: G₀W₀ and the Wannier–Mott model, for the lowest exciton, which may be dark or indirect; with the binding by the Wannier–Mott model"], "in_general": "The lowest singlet exciton's binding energy is taken off G₀W₀'s gap from r²SCAN, which copper can make 1 eV too low. Spin–orbit coupling, phonons and the ions' screening are left out. The result missed 45 measured optical gaps above 3 eV by 0.4 eV on average, against HSE06's 0.8. It was 0.3 eV too high in d⁰ and f⁰ oxides under 5 eV, probably partly because our basis is incomplete, and averaged 0.3 too low above 5 eV. The DFT code calculates the quasiparticle levels and solves the equation. Our own scripts extrapolate both in k-points and basis, subtract the binding from the gap, and solve the Wannier–Mott model for an exciton that is too wide.", "caveats": ["No parameter was fitted to measurement, but r²SCAN is G₀W₀'s usual start here because it came nearest to measured gaps in tests, which may have included this crystal.", "Our PAW files hold the 4f electrons of Er in the core, as those of a trivalent ion, so its 4f moments and levels are left out unless a method treats that shell by name."]}, "notes": ["Optical gap by G₀W₀, with the Wannier–Mott model in place of the Bethe–Salpeter equation, in the DFT code, from r²SCAN's states on its structure from r²SCAN+rVV10. Spin–orbit coupling, phonons and the ions' screening are left out.", "The 4f electrons of Er are held in the core, so this is the gap between the other bands, and any 4f level inside it is missed. There is no harder PAW file with that core, so every run has the usual one for Er. Spin–orbit coupling on Te can narrow the gap by tenths of an eV or more where its p or d states form a band edge, above all a degenerate one, and any change that the coupling has been found to make in this crystal's gap by another method is a guide to how much."], "caution": "Some of these results are doubtful; see the notes after them.", "structure": {"cell": {"a": 4.353, "b": 16.746, "c": 11.537}, "sites": [["Cs", "4c", 0, 0.2552, 0.25], ["Er", "4a", 0, 0, 0], ["Zn", "4c", 0, 0.5402, 0.25], ["Te", "4c", 0, 0.942, 0.25], ["Te", "8f", 0, 0.3779, 0.5555]], "relaxed_in": "r²SCAN+rVV10", "starting_structure": "a measured one from the Crystallography Open Database"}, "values": {"optical_gap_by_G₀W₀_and_the_Wannier–Mott_model_in_eV": "2.63 (with the binding by the Wannier–Mott model)", "energy_of_the_lowest_direct_exciton_by_G₀W₀_and_the_Wannier–Mott_model_in_eV": 2.63, "excess_of_the_least_direct_gap_over_the_band_gap_by_G₀W₀_before_the_exciton_in_eV": 0, "binding_energy_of_the_exciton_that_the_optical_gap_counts_in_eV": "0.11 (by the Wannier–Mott model)", "band_gap_by_G₀W₀_before_the_exciton_in_eV": 2.74, "is_found_to_have_a_dark_or_weak_lowest_exciton_with_no_bright_line_within_0.4_eV_(counted_as_no_if_its_brightness_isn't_calculated)": false}, "notes_on_the_results": {"notes": ["Band gap by G₀W₀: 2.74 eV, direct, at Γ. Other k-points, in another valley or along a flat band, lie so near an edge in energy that whether the gap is direct is too close to tell. Taken at face value, the conduction band is 0.01 eV higher at the zone-boundary point k = (0, 1, 0) than at Γ. Here k is in the reciprocal axes of the conventional cell.", "The exciton is too wide for the equation's k-meshes, so its binding there isn't settled. The Wannier–Mott model stands in, with r²SCAN's masses and an electronic permittivity of 6.09 by perturbation theory. It gives a binding energy of 0.11 eV. The model is solved variationally, with a hydrogen-like orbit that has its own radius along each axis, since a mean over directions would bind this exciton too weakly. The exciton's brightness isn't calculated.", "Optical gap: 2.63 eV, with a numerical error of about 0.08 eV."], "on_the_method": {"caveats": ["The exciton is too wide for the equation's k-meshes, so its binding there isn't settled. The Wannier–Mott model stands in, with r²SCAN's masses and an electronic permittivity of 6.09 by perturbation theory. It gives a binding energy of 0.11 eV."], "uncertainty_of_the_calculation": {"optical gap": "0.08 eV"}}}, "run_times": {"this_calculation": ["G₀W₀@r²SCAN quasiparticle energies with their ground state, 3 runs (12 atoms): from 33 s (4 k-points, 1,035 bands, 100 eV screening cutoff) to 93 s (4 k-points, 1,115 bands, 105 eV screening cutoff) on 4 vCPUs (AMD EPYC), summing to 3.4 min.", "G₀W₀@r²SCAN quasiparticle energies with their ground state, 2 runs (12 atoms): 59 s (4 k-points, 2,112 bands, 165 eV screening cutoff) and 74 s (20 k-points, 1,035 bands, 100 eV screening cutoff) on 16 vCPUs (AMD EPYC).", "G₀W₀@r²SCAN quasiparticle energies with their ground state (12 atoms, 4 k-points, 4,091 bands, 260 eV screening cutoff): 2.2 min on 60 vCPUs (AMD EPYC).", "r²SCAN+rVV10 single point with band energies (12 atoms, 24 k-points, bands at 8 k-points): 10 s on 4 vCPUs (AMD EPYC).", "r²SCAN single point, 2 runs (12 atoms): 11 s (24 k-points) and 20 s (120 k-points) on 4 vCPUs (AMD EPYC).", "r²SCAN single point with band energies, 2 runs (12 atoms): 9 s (24 k-points, bands at 49 k-points) and 12 s (120 k-points, bands at 53 k-points) on 16 vCPUs (AMD EPYC).", "r²SCAN single point with band energies, 2 runs (12 atoms): 9 s (24 k-points, bands at 8 k-points) and 18 s (120 k-points, bands at 15 k-points) on 4 vCPUs (AMD EPYC).", "r²SCAN DFPT permittivity and Born charges with their ground state (12 atoms, 81 k-points, 576-point k-mesh for the field's response in a reduced basis): 5.5 min on 16 vCPUs (AMD EPYC).", "BSE@r²SCAN singlet and triplet excitons with their ground state and RPA screening, 4 runs (12 atoms, 6 valence and 5 conduction bands, 338 empty bands in the screening, 50 eV screening cutoff): from 46 s (20 k-points) to 4.5 min (81 k-points) on 16 vCPUs (AMD EPYC), summing to 7.2 min.", "Together these used 6.6 vCPU-hours."]}}